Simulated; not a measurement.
{"title": "Sb (adatom) + Si (top layer) → Sb (top layer) + Si (adatom), on Si₀.₇₅Ge₀.₂₅(001)-2×1, strained to the lattice of Si (−1.0%), with its path", "sort": "an adatom's exchange into the top layer", "process": "epitaxy on Si₀.₇₅Ge₀.₂₅ from the vapour, or its doping, pretreatment or contamination", "equation": "Sb (adatom) + Si (top layer) → Sb (top layer) + Si (adatom)", "surface": "Si₀.₇₅Ge₀.₂₅(001)-2×1, strained to the lattice of Si (−1.0%): rows of dimers, eight to a cell. It is clean. Before the step it holds one adatom, in the lowest place that was found outside the top layer. The displaced atom ends wherever the lowest path that was found leaves it, which needn't be its own lowest place.", "series": [{"series": "an adatom's exchange into the top layer, as the crystal changes (dopant: Sb; face: (001)-2×1; cover: none; strain: that of growth on Si)", "what_changes": "the crystal", "here": "Si₀.₇₅Ge₀.₂₅"}, {"series": "an adatom's exchange into the top layer, as the dopant changes (crystal: Si₀.₇₅Ge₀.₂₅; face: (001)-2×1; cover: none; strain: that of growth on Si)", "what_changes": "the dopant", "here": "Sb"}], "method": {"slab": "The slab has 7 atomic layers, and was built, before its strain, at the weighted mean of the r²SCAN+rVV10 lattice constants of Si and Ge. Its atoms are in one fixed random arrangement, apart from the site's, and other arrangements would give other values. Its lowest two layers are held, as is the underside's ending of H. The top's reconstruction and cover were chosen, and weren't tested against others. For this record DFT relaxed all but the 64 held atoms of the slab's 145 (Ge₂₇Si₈₅SbH₃₂), in a periodic cell of 15.37 by 15.37 Å at 90° (2.36 nm²) that is 25 Å high.", "dft": "Plane-wave PAW DFT in our DFT code, with a cutoff of 510 eV (around which the plane waves fade out), the single k-point (0.25, 0.25), Gaussian smearing of 0.02 eV and a dipole correction. Structures were converged on r²SCAN+rVV10's own forces, to 0.03 eV/Å unless a doubt says otherwise, by our optimiser, in which a learned potential only chooses the next point. Each energy is then a single point with a search for lower electronic states, magnetic ones included. The values in HSE06-D3(BJ), rev-vdW-DF2 and RPBE are such single points on r²SCAN+rVV10's structures, and not those methods' own minima or saddles. RPBE has no dispersion term, so can put a state that dispersion binds, as it does a large adsorbed molecule, far too high.", "search": "Paths were searched with the potential PET-MAD (PET-MAD-S 1.6, learned from r²SCAN without spin), with D3(BJ) added. It relaxed 48 chains of images to 8 given ends, and found 42 paths, repeats included. 6 of the lowest paths were then tried in DFT. The record gives one that runs downhill from the gas if there is one, and otherwise the lowest, preferring those without side reactions. Each saddle has a negative curvature in DFT, and was followed down on both sides. A lower path, or another reaction altogether, may exist.", "zero_point_terms": "They are harmonic, from the vibrations of 5 atoms at and around the reacting bonds, with all the others held. Each is for r²SCAN+rVV10's own states, and needn't suit a method whose value is between others. ", "warnings": "The optimiser's points go through the program's interface for dynamics, which can warn of a trajectory's energy whenever the search jumps to an unrelated structure. A real change of electronic state at a given structure shows against its single point, and is then listed as a doubt."}, "known_errors": ["This sort of step hasn't been checked against measurements. Where 17 of our saddles' energies from the gas were set against experiments, mostly for small molecules on silicon and metals, r²SCAN+rVV10 was off by 0.38 eV on average (70% of their mean size), and too low in 16. On the same structures the error was 0.30 eV (55%) in rev-vdW-DF2, 0.28 eV (51%) in RPBE.", "In 94 random steps of this kind, a second search with two to four times the tries found a path more than 0.1 eV lower, or one with no barrier, in 6, where barriers averaged 1.0 eV. Six slower ones hadn't ended, and neither search can find a mechanism that wasn't among its routes.", "On our structures, mostly of non-metals, VASP's single points repeated 133 of r²SCAN+rVV10's barriers to 0.008 eV on average (1% of their mean size), and 159 reaction energies to 0.012 eV (1%). A finer k-mesh moved such values by under 0.01 eV on average (under 1%), and by 0.17 eV at most.", "Energies are electronic ones, extrapolated to no smearing, with no zero-point, thermal or entropy terms and no spin–orbit coupling. They hold for this slab and coverage, and the slab's size wasn't varied for this case."], "doubts": ["Some of these results are doubtful; see the notes after them."], "reacting_bonds": {"site_and_mechanism": "the Sb adatom takes a top Si atom's place, and pushes it out onto the surface"}, "outcome": "6 saddles were found on the path.", "values": [{"quantity": "barrier", "definition": "The energy of saddle 6 less that of the surface before the step. It's the path's largest rise from a minimum to a later saddle.", "eV": {"r²SCAN+rVV10": 1.26, "HSE06-D3(BJ)": 1.17, "rev-vdW-DF2": 1.08, "RPBE": 1.31}, "agreement": "The slab's 3 methods with dispersion span 0.18 eV, or 14% of r²SCAN+rVV10's value.", "zero_point_term_to_add_eV": {"r²SCAN+rVV10": -0.03}}, {"quantity": "reverse barrier", "definition": "The energy of saddle 6 less that of the path's end. It's the largest such rise on the way back from the path's end.", "eV": {"r²SCAN+rVV10": 1.37, "HSE06-D3(BJ)": 1.33, "rev-vdW-DF2": 1.18, "RPBE": 1.21}, "agreement": "The slab's 3 methods with dispersion span 0.19 eV, or 14% of r²SCAN+rVV10's value.", "zero_point_term_to_add_eV": {"r²SCAN+rVV10": -0.02}}, {"quantity": "reaction energy", "definition": "The energy of the path's end less that of the surface before the step. It's negative where the step releases energy. The product is the minimum in which this path ends, and may not be the lowest.", "eV": {"r²SCAN+rVV10": -0.11, "HSE06-D3(BJ)": -0.16, "rev-vdW-DF2": -0.1, "RPBE": 0.09}, "agreement": "The slab's 3 methods with dispersion agree on the sign, and span 0.06 eV, or 55% of r²SCAN+rVV10's value. RPBE, without dispersion, has the opposite sign to r²SCAN+rVV10.", "zero_point_term_to_add_eV": {"r²SCAN+rVV10": -0.01}}, {"quantity": "reaction energy to the lowest product found", "definition": "The same equation's energy, to the lowest product found, which DFT relaxed from a like state that this or another case had reached on the same face. This case's series take this value. In it Si9 is bonded to Si10, Si6 and Si22; Sb145 is bonded to Si21, Si25 and Si10.", "eV": {"r²SCAN+rVV10": -0.28, "HSE06-D3(BJ)": -0.32, "rev-vdW-DF2": -0.25, "RPBE": -0.07}, "agreement": "The slab's 3 methods with dispersion agree on the sign, and span 0.07 eV, or 25% of r²SCAN+rVV10's value. RPBE, without dispersion, has the same sign as r²SCAN+rVV10."}], "rate_constants": {"about": "log₁₀ of rates in s⁻¹ over one saddle at one site, by harmonic transition-state theory. Each takes its method's energies, and r²SCAN+rVV10's quantum vibrations of the atoms that the zero-point terms cover, with those under 50 cm⁻¹ raised to that. The spread is that of the methods with dispersion. It isn't the whole error, since tunnelling, other paths, anharmonic motion and the other atoms' entropy are left out. None is given where a barrier is too low for the theory, or from a molecule that the method binds by under 3kT. They haven't been checked against measurements, and aren't rates of growth or etching.", "tables": [{"of": "From the surface before the step over saddle 6.", "rates": [{"celsius": 400, "log10_per_second": {"r²SCAN+rVV10": 3.7, "HSE06-D3(BJ)": 4.3, "rev-vdW-DF2": 5.0, "RPBE": 3.3}, "spread_in_decades": 1.3}, {"celsius": 600, "log10_per_second": {"r²SCAN+rVV10": 5.8, "HSE06-D3(BJ)": 6.3, "rev-vdW-DF2": 6.9, "RPBE": 5.5}, "spread_in_decades": 1.1}, {"celsius": 800, "log10_per_second": {"r²SCAN+rVV10": 7.2, "HSE06-D3(BJ)": 7.6, "rev-vdW-DF2": 8.0, "RPBE": 6.9}, "spread_in_decades": 0.8}, {"celsius": 1000, "log10_per_second": {"r²SCAN+rVV10": 8.1, "HSE06-D3(BJ)": 8.4, "rev-vdW-DF2": 8.8, "RPBE": 7.9}, "spread_in_decades": 0.7}]}, {"of": "Backwards from the path's end over saddle 6. ", "rates": [{"celsius": 400, "log10_per_second": {"r²SCAN+rVV10": 3.1, "HSE06-D3(BJ)": 3.3, "rev-vdW-DF2": 4.5, "RPBE": 4.2}, "spread_in_decades": 1.4}, {"celsius": 600, "log10_per_second": {"r²SCAN+rVV10": 5.4, "HSE06-D3(BJ)": 5.6, "rev-vdW-DF2": 6.5, "RPBE": 6.3}, "spread_in_decades": 1.1}, {"celsius": 800, "log10_per_second": {"r²SCAN+rVV10": 6.9, "HSE06-D3(BJ)": 7.0, "rev-vdW-DF2": 7.8, "RPBE": 7.6}, "spread_in_decades": 0.9}, {"celsius": 1000, "log10_per_second": {"r²SCAN+rVV10": 7.9, "HSE06-D3(BJ)": 8.0, "rev-vdW-DF2": 8.6, "RPBE": 8.5}, "spread_in_decades": 0.7}]}]}, "notes": ["Where two minima follow each other on the path, the saddle between them wasn't located. They can differ in conformation or in bonding.", "HSE06-D3(BJ)'s values are less sure, since the program warned of the surface before the step, saddle 1, saddle 2, saddle 3, saddle 4, saddle 5, saddle 6 and the path's end (dispersion reference change, gap may close)."], "states": {"about": "All of these are r²SCAN+rVV10's, unless a key names another method. An atom's number is its place in the cell, and a bonded neighbour is any atom within about 1.3 times the sum of the covalent radii, which at a saddle can be a mere contact. Energies count from the surface before the step, with any arriving gas far away. An imaginary wavenumber is from DFT's curvature along a direction that the optimiser's model gave, so its size is a lower limit. Bader's charges are left out where their basins were doubtful, and on a slab with covalent bonds between like atoms, where their signs can mislead. Löwdin's are on another scale, and are too positive by the electrons that their orbitals miss, as their mean shows. Atoms' moments are Hirshfeld's. A slab's gap and edges are those of the whole thin slab at its k-points, surface states and underside included, so they aren't the material's own. Those points omit Γ, so they can overstate even the slab's gap, and serve only to compare states. The dipole is the whole cell's, and is positive where its positive end is on top.", "in_order": [{"state": "the surface before the step", "is": "a minimum", "energy_eV": 0.0, "bonded_neighbours_Å": {"Si9": "Si21 2.35, Si25 2.35, Si10 2.37, Sb145 2.59", "Sb145": "Si10 2.57, Si9 2.59"}, "loewdin_charges_e": {"Si9": 0.0, "Sb145": 0.16, "mean of all atoms": 0.04}, "moments_muB": {"cell": 1.0, "Sb145": 0.78}, "gap_eV": {"r²SCAN+rVV10": 0.69, "HSE06-D3(BJ)": 1.08}, "band_edges_from_the_vacuum_eV": {"r²SCAN+rVV10": {"highest_filled": -5.21, "lowest_empty": -4.51}, "HSE06-D3(BJ)": {"highest_filled": -5.36, "lowest_empty": -4.29}}, "dipole_e_Å": -0.13}, {"state": "the path's start", "is": "a minimum", "energy_eV": 0.0}, {"state": "saddle 1", "is": "a saddle", "energy_eV": 0.28, "imaginary_wavenumber_per_cm": 163, "bonded_neighbours_Å": {"Si9": "Si21 2.30, Si10 2.35, Si25 2.35, Sb145 2.64", "Sb145": "Si9 2.64, Si10 2.75, Si5 2.81"}, "loewdin_charges_e": {"Si9": 0.01, "Sb145": 0.16, "mean of all atoms": 0.04}, "moments_muB": {"cell": 1.0, "Si6": 0.23, "Si1": 0.15, "Si5": 0.11}, "gap_eV": {"r²SCAN+rVV10": 0.26, "HSE06-D3(BJ)": 0.44}, "dipole_e_Å": -0.11, "other_bonds_since_the_reactants": "Si5–Sb145 formed"}, {"state": "intermediate 1", "is": "a minimum", "energy_eV": 0.17, "other_bonds_since_the_reactants": "Si5–Sb145 formed"}, {"state": "saddle 2", "is": "a saddle", "energy_eV": 0.33, "imaginary_wavenumber_per_cm": 31, "bonded_neighbours_Å": {"Si9": "Si21 2.32, Si10 2.35, Si25 2.39, Sb145 2.65", "Sb145": "Si9 2.65, Si5 2.68"}, "loewdin_charges_e": {"Si9": 0.01, "Sb145": 0.11, "mean of all atoms": 0.04}, "moments_muB": {"cell": 1.0, "Si6": 0.52, "Sb145": -0.52, "Si10": 0.43}, "gap_eV": {"r²SCAN+rVV10": 0.63, "HSE06-D3(BJ)": 0.96}, "dipole_e_Å": -0.16, "other_bonds_since_the_reactants": "Si5–Sb145 formed, and Si10–Sb145 parted"}, {"state": "intermediate 2", "is": "a minimum", "energy_eV": 0.19, "other_bonds_since_the_reactants": "Si5–Sb145 and Si21–Sb145 formed, and Si10–Sb145 parted"}, {"state": "saddle 3", "is": "a saddle", "energy_eV": 0.24, "imaginary_wavenumber_per_cm": 210, "bonded_neighbours_Å": {"Si9": "Si10 2.34, Si25 2.40, Si21 2.40, Sb145 2.62", "Sb145": "Si5 2.61, Si9 2.62, Si21 2.78"}, "loewdin_charges_e": {"Si9": 0.04, "Sb145": 0.17, "mean of all atoms": 0.04}, "moments_muB": {"cell": 1.0, "Si6": 0.56, "Si10": -0.33, "Sb145": 0.26}, "gap_eV": {"r²SCAN+rVV10": 0.31, "HSE06-D3(BJ)": 0.58}, "dipole_e_Å": -0.14, "other_bonds_since_the_reactants": "Si5–Sb145 and Si21–Sb145 formed, and Si10–Sb145 parted"}, {"state": "intermediate 3", "is": "a minimum", "energy_eV": 0.07, "other_bonds_since_the_reactants": "Si5–Sb145 and Si21–Sb145 formed, and Si10–Sb145 parted"}, {"state": "saddle 4", "is": "a saddle", "energy_eV": 1.25, "imaginary_wavenumber_per_cm": 81, "bonded_neighbours_Å": {"Si9": "Si10 2.28, Si25 2.47, Sb145 2.45", "Sb145": "Si9 2.45, Si21 2.65, Si25 2.94"}, "loewdin_charges_e": {"Si9": 0.17, "Sb145": 0.21, "mean of all atoms": 0.04}, "moments_muB": {"cell": 1.0, "Sb145": 0.24, "Si9": 0.23}, "gap_eV": {"r²SCAN+rVV10": 0.38, "HSE06-D3(BJ)": 0.65}, "dipole_e_Å": -0.21, "other_bonds_since_the_reactants": "Si21–Sb145 and Si25–Sb145 formed, and Si9–Si21 and Si10–Sb145 parted"}, {"state": "intermediate 4", "is": "a minimum", "energy_eV": 1.08, "other_bonds_since_the_reactants": "Si9–Si26, Si21–Sb145 and Si25–Sb145 formed, and Si9–Si21, Si9–Si25 and Si10–Sb145 parted"}, {"state": "saddle 5", "is": "a saddle", "energy_eV": 1.12, "imaginary_wavenumber_per_cm": 60, "bonded_neighbours_Å": {"Si9": "Si10 2.30, Si25 2.75, Sb145 2.51", "Sb145": "Si9 2.51, Si21 2.61, Si25 2.68"}, "loewdin_charges_e": {"Si9": 0.16, "Sb145": 0.18, "mean of all atoms": 0.04}, "moments_muB": {"cell": 1.0, "Si9": 0.39}, "gap_eV": {"r²SCAN+rVV10": 0.56, "HSE06-D3(BJ)": 0.85}, "dipole_e_Å": -0.22, "other_bonds_since_the_reactants": "Si21–Sb145 and Si25–Sb145 formed, and Si9–Si21 and Si10–Sb145 parted"}, {"state": "intermediate 5", "is": "a minimum", "energy_eV": 1.09, "other_bonds_since_the_reactants": "Si9–Si13, Si21–Sb145 and Si25–Sb145 formed, and Si9–Si21 and Si10–Sb145 parted"}, {"state": "saddle 6", "is": "a saddle", "energy_eV": 1.26, "imaginary_wavenumber_per_cm": 143, "bonded_neighbours_Å": {"Si9": "Si10 2.31, Si13 2.78, Si25 2.87, Sb145 2.58", "Sb145": "Si9 2.58, Si21 2.58, Si25 2.64"}, "loewdin_charges_e": {"Si9": 0.03, "Sb145": 0.16, "mean of all atoms": 0.04}, "moments_muB": {"cell": 1.0, "Si13": 0.24, "Si10": 0.23, "Si9": 0.11}, "gap_eV": {"r²SCAN+rVV10": 0.37, "HSE06-D3(BJ)": 0.58}, "dipole_e_Å": -0.23, "other_bonds_since_the_reactants": "Si9–Si13, Si21–Sb145 and Si25–Sb145 formed, and Si9–Si21 and Si10–Sb145 parted"}, {"state": "intermediate 6", "is": "a minimum", "energy_eV": 1.06, "other_bonds_since_the_reactants": "Si9–Ge14, Si9–Si26, Si21–Sb145 and Si25–Sb145 formed, and Si9–Si21, Si9–Si25 and Si10–Sb145 parted"}, {"state": "the path's end", "is": "a minimum", "energy_eV": -0.11, "bonded_neighbours_Å": {"Si9": "Si10 2.36, Si26 2.42, Ge14 2.43", "Sb145": "Si25 2.59, Si21 2.60, Si10 2.65"}, "loewdin_charges_e": {"Si9": 0.05, "Sb145": 0.12, "mean of all atoms": 0.04}, "moments_muB": {"cell": 1.0, "Si13": 0.57}, "gap_eV": {"r²SCAN+rVV10": 0.7, "HSE06-D3(BJ)": 1.07}, "dipole_e_Å": -0.21, "other_bonds_since_the_reactants": "Si9–Ge14, Si9–Si26, Si21–Sb145 and Si25–Sb145 formed, and Si9–Si21, Si9–Si25 and Si9–Sb145 parted"}]}, "structures": {"about": "Positions in Å of the reacting groups and the atoms that hold them, with the vacuum along +z. The slab is periodic in its plane, so two bonded atoms may be printed a cell apart. The minima and saddles are r²SCAN+rVV10's.", "the path's start": "Si5 0.58 3.88 15.47; Si9 0.65 7.70 15.01; Si10 3.02 7.67 15.05; Si13 0.52 11.54 15.44; Ge14 2.81 11.59 14.76; Si21 0.15 5.66 13.95; Si25 0.12 9.73 13.94; Si26 3.73 9.58 13.92; Sb145 1.81 7.68 17.32", "saddle 1": "Si5 0.83 4.17 15.26; Si9 0.63 7.63 14.91; Si10 2.97 7.46 15.10; Si13 0.51 11.55 15.47; Ge14 2.81 11.53 14.80; Si21 0.15 5.75 13.67; Si25 0.09 9.73 14.00; Si26 3.71 9.47 14.07; Sb145 1.41 6.27 17.03", "saddle 2": "Si5 0.81 4.12 15.16; Si9 0.63 7.57 15.05; Si10 2.98 7.55 15.02; Si13 0.54 11.54 15.44; Ge14 2.82 11.55 14.78; Si21 0.18 5.77 13.64; Si25 0.09 9.67 14.04; Si26 3.74 9.52 14.00; Sb145 0.86 5.94 17.13", "saddle 3": "Si5 0.81 3.98 15.16; Si9 0.80 7.61 15.09; Si10 3.14 7.64 15.20; Si13 0.56 11.52 15.45; Ge14 2.85 11.55 14.76; Si21 0.15 5.75 13.72; Si25 0.12 9.65 14.03; Si26 3.73 9.51 13.93; Sb145 -0.56 5.81 16.41", "saddle 4": "Si5 0.61 3.86 15.44; Si9 1.48 8.07 15.31; Si10 3.72 7.69 15.46; Si13 0.60 11.55 15.45; Ge14 2.87 11.52 14.73; Si21 0.07 5.65 13.98; Si25 0.18 9.72 14.01; Si26 3.79 9.48 13.92; Sb145 -0.89 7.50 15.62", "saddle 5": "Si5 0.61 3.84 15.42; Si9 1.76 8.59 15.81; Si10 3.88 7.76 15.47; Si13 0.67 11.41 15.41; Ge14 2.93 11.57 14.67; Si21 0.09 5.63 13.96; Si25 0.11 9.68 13.90; Si26 3.82 9.51 13.90; Sb145 -0.54 7.64 15.51", "saddle 6": "Si5 0.56 3.84 15.43; Si9 1.52 8.85 16.29; Si10 3.30 7.83 15.23; Si13 0.76 11.35 15.32; Ge14 3.01 11.59 14.64; Si21 0.08 5.64 13.96; Si25 0.11 9.57 13.90; Si26 3.90 9.56 13.88; Sb145 -0.60 7.60 15.51", "the path's end": "Si5 0.60 3.87 15.41; Si9 4.46 9.57 16.03; Si10 3.05 7.86 15.23; Si13 0.70 11.51 15.06; Ge14 3.13 11.45 15.26; Si21 0.15 5.69 13.96; Si25 0.05 9.62 13.87; Si26 3.77 9.60 13.71; Sb145 0.43 7.70 15.57"}, "notes_on_the_results": {"doubts": ["The program warned of the lowest product in HSE06-D3(BJ) (dispersion reference change).", "The program warned of the electronic state or energy of saddle 2 (changed order).", "The program warned of the electronic state or energy of intermediate 2 (changed order).", "The single point of saddle 3 has a force of 0.12 eV/Å, where the run that made its structure had 0.02."]}, "run_times": ["relaxations with the learned potential PET-MAD and D3(BJ), 5 runs (145 atoms): 91 to 753 s each on 8 vCPUs (AMD EPYC).", "r²SCAN+rVV10 relaxation in our DFT code, with the learned potential PET-MAD choosing the steps, 12 runs (145 atoms): 275 to 1,198 s each on 16 vCPUs (AMD EPYC, AMD EPYC 9755, Intel Xeon).", "r²SCAN+rVV10 single point in our DFT code, with a search for lower electronic states, 26 runs (145 atoms): 169 to 1,177 s each on 16 vCPUs (AMD EPYC, AMD EPYC 9755, Intel Xeon, Intel Xeon 6975P-C).", "search for the step's paths with the learned potential PET-MAD and D3(BJ), 2 runs (145 atoms): 8,125 to 9,422 s each on 16 vCPUs (AMD EPYC).", "r²SCAN+rVV10 search for saddles and their ends in our DFT code, with the learned potential PET-MAD choosing the steps, 7 runs (145 atoms): 12,665 to 55,676 s each on 16 vCPUs (AMD EPYC, Intel Xeon).", "search for the lowest product with the learned potential PET-MAD and D3(BJ) (145 atoms): 85 s on 16 vCPUs (AMD EPYC).", "rev-vdW-DF2 single point in our DFT code, with a search for lower electronic states, 3 runs (145 atoms): 126 to 234 s each on 16 vCPUs (AMD EPYC, AMD EPYC 9755).", "RPBE single point in our DFT code, with a search for lower electronic states, 3 runs (145 atoms): 174 to 239 s each on 16 vCPUs (AMD EPYC 9755, Intel Xeon 6975P-C).", "HSE06-D3(BJ) single point in our DFT code, with a search for lower electronic states, 3 runs (145 atoms): 26 s each on one H100.", "r²SCAN+rVV10 force constants by finite differences in our DFT code, 10 runs (145 atoms): 964 to 2,954 s each on 16 vCPUs (AMD EPYC, AMD EPYC 9755, Intel Xeon, Intel Xeon 6975P-C).", "rev-vdW-DF2 single points on 7 structures in our DFT code, with a search for lower electronic states (145 atoms): 2,931 s on 16 vCPUs (AMD EPYC 9755).", "RPBE single points on 7 structures in our DFT code, with a search for lower electronic states (145 atoms): 2,910 s on 16 vCPUs (AMD EPYC 9755).", "HSE06-D3(BJ) single points on 7 structures in our DFT code, with a search for lower electronic states (145 atoms): 188 s on one H100."]}